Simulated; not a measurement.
{"formula": "PdIn", "space_group": "Cmcm", "property": "Bader charges", "method": {"name": "r²SCAN, with Bader's analysis of the density", "program": "our DFT code", "known_error": "In our tests on over 100 crystals, our DFT code's and VASP's mean charges of an element differed by 0.01 e in the median, and by about 0.3 e at most, in perchlorates, where our DFT code's match a calculation with all the electrons."}, "notes": ["A Bader charge is not an oxidation state: in a salt it's usually smaller, and in an alloy it also counts how the atoms share the space.", "Our own script averages the atoms' charges, and gives any maximum of the density on a bond between two like atoms of a non-metal or metalloid to those atoms.", "Electrons between the atoms, as in an electride, count as an atom's unless the density has a maximum there."], "caution": "The crystal's structure or ground state is in some doubt; see the notes after the results.", "values": {"mean_charges_e": {"Pd": -0.61, "In": 0.61}, "mean_basin_volumes_Å3": {"Pd": 18.9, "In": 16.9}}, "structure": {"cell": {"a": 3.207, "b": 19.537, "c": 4.577}, "sites": [["Pd", "4c", 0, 0.0646, 0.25], ["Pd", "4c", 0, 0.8266, 0.25], ["In", "4c", 0, 0.4431, 0.25], ["In", "4c", 0, 0.6862, 0.25]], "relaxed_in": "r²SCAN", "starting_structure": "a calculated one from the Alexandria database"}, "ground_state": {"method": "r²SCAN", "program": "our DFT code", "energy_above_hull_meV_per_atom": 52, "magnetic_order": "none"}, "notes_on_the_results": {"notes": ["The remaining notes are on the crystal's structure and ground state.", "Another structure of this formula, one built by analogy with a form of PdAl, in space group P2_13, lies 52 meV per atom below the crystal.", "Another structure of this formula, one from the Materials Project in space group Pm-3m, lies 46 meV per atom below the crystal."]}, "run_times": {"this_property": ["Our DFT code, r²SCAN single point with Bader charges (8 atoms, 640 k-points): 42 s on 4 vCPUs (Intel Xeon)."]}}